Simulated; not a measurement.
{"formula": "Ni5Pt2", "space_group": "C2/m", "property": "surface energy and work function", "of": {"face": "(3 1 -1)", "termination": "Ni5Pt2, with Ni5Pt2 at 2.10 Å beneath it as cut"}, "method": {"name": "r²SCAN on a slab", "program": "dft", "known_error": "In our r²SCAN tests on four faces of Fe and Ni, work functions were 0.25 to 1.0 eV too low, and Fe's mean surface energy matched measurement; other magnets' are untested."}, "notes": ["The slab was started in the crystal's magnetic order, and no other was tried at the face.", "The surface stress is rough: in our test on one face of a metal, it went from 0.8 to 1.9 N/m with the mesh and the thickness.", "The moments are sizes, for each element's outermost atoms, however deep those lie. Each is within a sphere whose radius is about 0.4 of its atom's shortest bond, so a change in that bond at the face changes the value by that alone.", "The cut breaks 24.9 Ni–Ni (2.47 to 2.64 Å), 24.9 Ni–Pt (2.54 to 2.62 Å) and 2.5 Pt–Pt (2.70 Å) bonds per nm², for the two new faces together.", "The slab is bare and stoichiometric. A learned potential (PET-OMat) chose its cut and starting positions, from which r²SCAN relaxed it. A reconstruction may have been missed, and no other thickness was tried.", "The values leave out spin–orbit coupling.", "The remaining notes are on the crystal's structure and ground state.", "r²SCAN can give a metal moments that are too large, or that the real one lacks, and can choose the wrong order."], "values": {"surface_energy_J_per_m2": 1.88, "work_function_eV": 4.96, "tensile_surface_stress_averaged_over_directions_N_per_m": 2.5, "outer_atoms_move_out_from_slab_middle_A": {"Pt": 0.01, "Ni": -0.03}, "moment_within_spheres_of_topmost_atoms_μB": {"Pt": 0.32, "Ni": 0.96}, "their_moment_within_spheres_in_the_crystal_μB": {"Pt": 0.36, "Ni": 0.87}}, "structure": {"cell": {"a": 8.062, "b": 3.677, "c": 5.762, "beta": 98.7}, "sites": [["Ni", "2a", 0, 0, 0], ["Ni", "4i", 0.1366, 0, 0.4285], ["Ni", "4i", 0.4279, 0, 0.298], ["Pt", "4i", 0.2893, 0, 0.8452]], "relaxed_in": "r²SCAN", "starting_structure": "a calculated one from the Alexandria database", "slab": {"atoms": 35, "thickness_A": 10.5, "surface_cell": {"a": 6.77, "b": 6.83, "gamma": 119.7}}}, "ground_state": {"method": "r²SCAN", "program": "dft", "energy_above_hull_meV_per_atom": 17, "magnetic_order": "ferromagnetic"}, "run_times": {"this_property": ["The learned potential PET-OMat, first guess at the structure, which DFT may not use (7 atoms): 8 s on 4 vCPUs (Intel Xeon).", "The learned potential PET-OMat, screening and relaxations of candidate slabs, 4 runs (at most 96 atoms): from 24 s (1 face) to 2.0 min (17 faces) on 16 vCPUs, summing to 3.5 min.", "r²SCAN relaxation in a fixed cell, 5 runs (spin-polarised, cell with vacuum): from 42 s (14 atoms, 100 k-points, 5 steps) to 3.6 min (42 atoms, 36 k-points, 4 steps) on 16 vCPUs (AMD EPYC), summing to 11 min.", "r²SCAN single point, 10 runs (spin-polarised): from 53 s (14 atoms, 225 k-points, cell with vacuum) to 5.2 min (42 atoms, 64 k-points, cell with vacuum) on 16 vCPUs (AMD EPYC), summing to 22 min.", "Together these used 9.7 vCPU-hours.", "These runs were for 5 cuts of its faces together."]}}